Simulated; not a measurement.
{"formula": "MnO(OH)", "space_group": "Pnma", "property": "dielectric response", "method": {"name": "r²SCAN+U (U = 1.7 eV on Mn) finite displacements for the vibrations and the Born charges, by forces and Berry phases, and HSE06 perturbation theory for the electronic permittivity, at 0 K, in its magnetic order and averaged over that order's domains", "program": "dft", "known_error": "In our tests of this method on magnetic insulators in which HSE06 gave a value, most of them with a U, the electronic permittivity was typically 5% from the measured one (12 crystals, whose mean errors reached 10%), and the static one typically 7% (15, many measured at room temperature, whose mean errors reached 21%), but no tested crystal was molecular or hydrogen-bonded."}, "notes": ["Perturbation theory here doesn't take r²SCAN with spin, so the electronic permittivity is HSE06's, on the same structure.", "Harmonic stretches of bonds to H lie several per cent above the real ones.", "Any group that turns in the real crystal, and would add to the static permittivity, is held here in one orientation.", "The indices and the reflectance, at normal incidence, hold well below the gap and above the vibrations, and the polarisability is by Clausius and Mossotti's relation. A single permittivity is a mean over directions, and the single index and the reflectance follow from the mean electronic permittivity. The principal indices are listed lowest first, and the birefringence is their spread.", "Tensors have x along a and y in the plane of a and b, and a Born tensor is that of the atom at its site's listed position, with a row for each direction of the field. An element's sites are numbered in the structure's order.", "The listed frequencies are harmonic, at Γ and transverse, with each degenerate set given once. Stability away from Γ wasn't calculated.", "The remaining notes are on the crystal's structure and ground state.", "In our tests on oxides, the gap in r²SCAN with a U missed measured ones by 0.5 eV on average, and was about as often too wide as too narrow.", "r²SCAN+U can choose the wrong magnetic order, or give one to a crystal that really has none."], "caution": "The crystal's structure or ground state is in some doubt; see the notes after the results.", "structure": {"cell": {"a": 10.763, "b": 2.882, "c": 4.565}, "sites": [["Mn", "4c", 0.1408, 0.25, 0.0531], ["O", "4c", 0.3132, 0.25, 0.8022], ["O", "4c", 0.4284, 0.25, 0.3075], ["H", "4c", 0.3934, 0.25, 0.1034]], "relaxed_in": "r²SCAN+U (U = 1.7 eV on Mn)", "starting_structure": "a measured one from the Crystallography Open Database"}, "values": {"static_permittivity": 9.18, "electronic_permittivity": 4.28, "ionic_permittivity": 4.91, "refractive_index": 2.07, "principal_refractive_indices": [1.884, 2.01, 2.289], "birefringence": 0.405, "reflectance_below_the_gap": 0.121, "electronic_polarisability_Å3_per_formula_unit": 4.41, "static_permittivity_tensor": [[8.12, 0, 0], [0, 11.0, 0], [0, 0, 8.4]], "electronic_permittivity_tensor": [[3.55, 0, 0], [0, 5.24, 0], [0, 0, 4.04]], "born_charges_e": [{"site": "Mn", "mean": 3.05, "tensor": [[2.49, 0, -0.07], [0, 4.41, 0], [-0.14, 0, 2.26]]}, {"site": "O1", "mean": -2.07, "tensor": [[-1.4, 0, 0.21], [0, -2.76, 0], [0.12, 0, -2.06]]}, {"site": "O2", "mean": -1.77, "tensor": [[-1.52, 0, -0.05], [0, -1.8, 0], [-0.29, 0, -1.99]]}, {"site": "H", "mean": 0.79, "tensor": [[0.44, 0, 0.3], [0, 0.14, 0], [0.74, 0, 1.78]]}], "infrared_active_frequencies_cm-1": [146, 190, 281, 288, 348, 349, 375, 484, 555, 576, 589, 604, 1030, 1049, 1060, 2886, 2891], "permittivity_that_each_adds": [0.05, 0.12, 0.52, 1.22, 0.08, 0.08, 0.01, 1.88, 0.37, 0.07, 0.15, 0.03, 0.06, 0.0, 0.04, 0.01, 0.21], "other_optical_frequencies_cm-1": [78, 91, 106, 135, 137, 178, 216, 274, 353, 364, 373, 376, 386, 394, 493, 499, 507, 552, 574, 581, 620, 1059, 1076, 1078, 1098, 1109, 2885, 2891], "highest_polar_longitudinal_frequency_cm-1": 3115}, "measured": ["Measured on MnOOH (gamma-MnOOH, P21/c): highest zone-centre phonon 2650 cm⁻¹ (powder, FTIR).", "Measured on MnO(OH) (manganite, P21/c): refractive index 2.25 (at 589 nm).", "Measured on MnO(OH) (manganite, P21/c): size of the birefringence 0.29 (single crystal, at 589 nm)."], "ground_state": {"method": "r²SCAN+U", "program": "dft", "energy_above_hull_meV_per_atom": 0, "magnetic_order": "antiferromagnetic"}, "notes_on_the_results": {"notes": ["Of the 4.91 that the ions add to the mean permittivity, 1.88 comes from the vibration at 484 cm⁻¹ (kinetic energy 62% O and 35% Mn), 1.22 from that at 288 cm⁻¹ (59% O and 37% Mn) and 0.52 from that at 281 cm⁻¹ (96% O). The lowest vibration that adds 0.1 or more is at 190 cm⁻¹ (82% Mn and 18% O), and adds 0.12. The polar vibrations' mean frequency, weighted by what each adds and taken over inverse squares, is 367 cm⁻¹. That leaves out those under 190 cm⁻¹, which together add only 0.05.", "The lowest optical vibration's kinetic energy is 68% Mn and 31% O, and the highest one's 93% H.", "The structure's symmetry forbids piezoelectricity.", "For comparison, the crystal was relaxed again and calculated wholly in PBEsol, with a U of 3.9 eV on Mn. Its volume there is 0.9% smaller. Its gap on the k-mesh is then 1.72 eV. That gives a mean electronic permittivity of 5.17 and a static one of 10.9, with the lowest vibration at 82 cm⁻¹. That relaxation, and any run in PBEsol with phonons or Berry phases, count in this record's times, but not in its values.", "The remaining notes are on the crystal's structure and ground state.", "In its magnetic order, a distortion strains the crystal by up to 0.4%, which is averaged out in the structure that is given."]}, "run_times": {"this_property": ["r²SCAN+U finite-difference Γ-point phonons with their ground state (32 atoms, 60 k-points, spin-polarised): 6.8 min on 16 vCPUs (AMD EPYC).", "r²SCAN+U single point with Berry-phase polarisation, 25 runs (32 atoms, 108 k-points, spin-polarised): 22 to 99 s each on 16 vCPUs, summing to 22 min.", "HSE06 single point (32 atoms, 18 k-points, spin-polarised): 4.3 min on 16 vCPUs (Intel Xeon).", "HSE06 DFPT permittivity and Born charges with their ground state (32 atoms, 18 k-points, further k-points of its own for the field's response, spin-polarised): 9.2 min on 32 vCPUs (Intel Xeon).", "PBEsol+U single point, 2 runs (32 atoms, 40 k-points, spin-polarised): 18 to 20 s each on 4 vCPUs (AMD EPYC).", "PBEsol+U single point (32 atoms, 144 k-points, spin-polarised): 19 s on 16 vCPUs (AMD EPYC).", "PBEsol+U search for the lowest filling of the orbitals (32 atoms, 10 k-points, spin-polarised, light settings): 9 s on 4 vCPUs (AMD EPYC).", "PBEsol+U relaxation (32 atoms, 40 k-points, spin-polarised, 8 steps): 17 s on 16 vCPUs (AMD EPYC).", "PBEsol+U single point with band energies, 3 runs (32 atoms, 144 k-points, spin-polarised): from 19 s (bands at 15 k-points) to 33 s (bands at 109 k-points) on 16 vCPUs (AMD EPYC), summing to 72 s.", "PBEsol+U DFPT Γ-point phonons, permittivity and Born charges with their ground state (32 atoms, 60 k-points, further k-points of its own for the field's response, spin-polarised): 3.2 min on 16 vCPUs (AMD EPYC).", "Together these used 15 vCPU-hours."]}}